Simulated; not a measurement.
{"formula": "BaLa2ZnO5", "space_group": "I4/mcm", "property": "effective masses", "method": {"name": "r²SCAN without spin–orbit coupling or phonons, as the bare bands' conductivity masses, averaged over each edge's carriers at 300 K", "program": "The DFT code and BoltzTraP2 26.3.1", "known_error": "In our tests against HSE06 with spin–orbit coupling, r²SCAN's mean masses were 8% off for the electrons of 12 semiconductors and 13% off for the holes of nine, which were mostly too light."}, "notes": ["A carrier's mass is the harmonic mean over directions.", "The distance to the next band is the least at one k-point, among the states within 0.1 eV of the edge.", "Coordinates of k are in the reciprocal axes of the conventional cell.", "The remaining notes are on the crystal's structure and ground state.", "The gap in r²SCAN is typically 20 to 30% too narrow, by our tests."], "values": {"electron_mass_mₑ": 0.95, "electron_masses_by_direction_mₑ": {"in the ab plane": 0.72, "along c": 2.5}, "electron_density_of_states_mass_mₑ": 1.1, "effective_density_of_conduction_states_at_300_K_per_cm3": 2.8e+19, "conduction_bottom_at": "zone-boundary point k = (0, 0, 1)", "distance_to_the_next_conduction_band_eV": 0.93, "hole_mass_mₑ": 1.5, "hole_masses_by_direction_mₑ": {"in the ab plane": 1.5, "along c": 1.4}, "hole_density_of_states_mass_mₑ": 2.4, "effective_density_of_valence_states_at_300_K_per_cm3": 9.6e+19, "valence_top_at": "Γ", "distance_to_the_next_valence_band_eV": 0.0}, "structure": {"cell": {"a": 6.905, "c": 11.587}, "sites": [["Ba", "4a", 0, 0, 0.25], ["La", "8h", 0.1748, 0.6748, 0], ["Zn", "4b", 0, 0.5, 0.25], ["O", "4c", 0, 0, 0], ["O", "16l", 0.1453, 0.6453, 0.3661]], "relaxed_in": "r²SCAN", "starting_structure": "a measured one from the Crystallography Open Database"}, "ground_state": {"method": "r²SCAN", "program": "dft", "energy_above_hull_meV_per_atom": 0, "magnetic_order": "none"}, "notes_on_the_results": {"notes": ["Two bands meet at the valence top."]}, "run_times": {"this_property": ["r²SCAN single point with band energies (18 atoms, 32 k-points, bands at 27 k-points): 14 s on 4 vCPUs (AMD EPYC).", "r²SCAN single point with band energies, 4 runs (18 atoms, 32 k-points): from 11 s (bands at 155 k-points) to 31 s (bands at 320 k-points) on 16 vCPUs (AMD EPYC), summing to 74 s.", "BoltzTraP2, band interpolation and Boltzmann transport (18 atoms, 5 bands, 327 irreducible k-points): 4 s on 4 vCPUs (Intel Xeon).", "Together these used 21 vCPU-minutes."]}}